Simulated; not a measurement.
{"material": "Sr₀.₅Pb₀.₅ZrO₃/SrHfO₃ on LaScO₃(001)", "family": "junctions of perovskite oxides", "design": {"substrate": "LaScO3", "face": "001", "first": "Sr0.5Pb0.5ZrO3", "second": "SrHfO3"}, "junction": "Sr₀.₅Pb₀.₅ZrO₃/SrHfO₃ on LaScO₃(001)", "structure": "perovskite", "substrate": "LaScO₃", "face": "(001)", "method": {"program": "dft", "version": "0.2.0 for most permittivities and relaxations of superlattices", "settings": "PAW at 520 eV. Each layer is relaxed in r²SCAN as a strained bulk crystal. Its band edges are those of a dielectric-dependent hybrid, which is PBE0 with its share of exact exchange set once to the inverse of the layer's electronic permittivity in r²SCAN. r²SCAN adds the shifts from a finer k-mesh and from spin–orbit coupling. The potentials at the atoms of an r²SCAN superlattice line up the two layers, whose middles are held while the interfaces relax, and the barriers are the mean of its two interfaces'."}, "check_against_measurements": {"summary": "The barrier for holes was compared with five measured junctions (Schafranek et al., 2011; Treske et al., 2015; Baniecki et al., 2017; Kim et al., 2019; Hoffmann et al., 2026), which are too few for a verdict. Two of the five are photoemission values that their authors think 0.3 and 0.4 eV too small, and two more junctions were left out since laboratories disagree. Its mean error was 0.58 eV in a value, more than the measured values' mean size of 0.34 eV, and 0.43 eV in a change between two junctions, which beats predicting no change (0.73 eV) only through one of the five. Two barriers calculated as 1.1 eV were measured as 0.16 and 0.30 eV, and one calculated as −0.54 eV as 0.15 eV. HSE06, which hadn't been chosen beforehand, did better on the same five, with 0.37 eV in a value and 0.16 eV in a change. The barrier for electrons did worse than predicting no change, with a mean error of 1.2 eV on six junctions, whose values were derived from valence offsets and gaps, or from tunnelling fits that their authors call underestimates (Kim et al., 2017 and 2019; Cho et al., 2021). Alloys and the gaps are unchecked.", "properties": {"barrier for holes": {"bar": "missed, with too few cases, an error in a change of 0.43 eV, against a bar of 0.35 and 0.73 for predicting no change, and an error in a value of 0.58 eV, against a bar of 0.17", "least_change_taken_as_resolved": "0.75 eV"}}, "failed": {"barrier for electrons": "an error in a change of 0.83 eV, against a bar of 0.13 and 0.27 for predicting no change"}}, "warnings": "An alloy is one small ordered cell, the interfaces are undoped, and the atoms don't vibrate. Whether a layer could be grown, or would relax its strain, separate or take another structure, is untested. Each bulk layer keeps a centre of inversion, so a ferroelectric is calculated unpolarised. The superlattice's free planes can polarise. In five junctions with a titanate, barring their moves in the plane changed the r²SCAN line-up by up to 0.05 eV. Relaxed in the DFT code's r²SCAN, eleven alloys' lattice constants lay from 0.1% below to 0.8% above the interpolated ones, so an alloy's strains can be out by that much. Two B cations in equal amounts are in rock-salt order, whose gap may be far from a random alloy's. The layers share an AO plane at one interface and a BO₂ plane at the other, and the barriers are the mean of the two. Those planes leave no charge even where the cations' valences differ, so any electron gas is left out.", "definitions": "The barrier for electrons is the second layer's conduction edge less the first's, and that for holes is the first's valence edge less the second's. Of the four methods, the last is the result, and the only one that the check against measurements speaks of. The substrate only sets the lattice in the plane. Strain is positive under tension, against a lattice that in an alloy is interpolated linearly between calculated ones.", "barriers_from_the_first_layer_into_the_second_eV": {"r²SCAN": {"electrons": 0.61, "holes": 0.832}, "HSE06": {"electrons": 0.644, "holes": 1.145}, "dielectric-dependent hybrid": {"electrons": 0.807, "holes": 1.368}, "that hybrid with spin–orbit coupling": {"electrons": 0.903, "holes": 1.333}}, "calculated_alignment": "straddling (type I)", "layers": [{"material": "Sr₀.₅Pb₀.₅ZrO₃", "is_an_ordered_model_of_an_alloy": true, "strains_along_the_cell_vectors_in_the_plane_percent": [-1.65, -1.65], "principal_strains_in_the_plane_percent": [-1.65, -1.65], "strain_along_the_growth_percent": 1.42, "mean_bonds_A": {"Zr–O": 2.094}, "mean_B_O_B_angles_degrees": {"in the plane": 154.2, "across the plane": 159.8}, "electronic_permittivity_r2scan": 5.04, "share_of_exact_exchange": 0.198, "orbitals_of_the_edges_r2scan": {"valence": {"O 2p": 0.753, "Pb 6s": 0.239}, "conduction": {"O 2s": 0.005, "O 2p": 0.015, "Zr 4d": 0.941, "Pb 6p": 0.038}}, "gap_eV": {"r²SCAN": 3.277, "HSE06": 4.013, "dielectric-dependent hybrid": 4.327, "that hybrid with spin–orbit coupling": 4.166}, "structure_before_relaxing_A": {"symbols": ["O", "O", "O", "O", "O", "O", "O", "O", "O", "O", "O", "O", "Zr", "Zr", "Zr", "Zr", "Sr", "Pb", "Sr", "Pb"], "cell": [[5.733, 0.0, 0.0], [0.0, 5.733, 0.0], [0.0, 0.0, 8.325543]], "positions": [[1.289925, 1.576575, -0.20815], [4.156425, 1.289925, 0.20815], [1.576575, 4.443075, -0.20815], [4.443075, 4.156425, 0.20815], [0.286634, 0.0, 2.081386], [2.579866, 2.8665, 2.081386], [1.289925, 1.576575, 4.370921], [4.156425, 1.289925, 3.954622], [1.576575, 4.443075, 4.370921], [4.443075, 4.156425, 3.954622], [-0.286634, 0.0, 6.244157], [3.153134, 2.8665, 6.244157], [0.0, 0.0, 0.0], [2.8665, 2.8665, 0.0], [0.0, 0.0, 4.162771], [2.8665, 2.8665, 4.162771], [2.8665, 0.0, 2.081386], [0.0, 2.8665, 2.081386], [2.8665, 0.0, 6.244157], [0.0, 2.8665, 6.244157]]}, "structure_after_relaxing_A": {"symbols": ["O", "O", "O", "O", "O", "O", "O", "O", "O", "O", "O", "O", "Zr", "Zr", "Zr", "Zr", "Sr", "Pb", "Sr", "Pb"], "cell": [[5.733, 0.0, 0.0], [0.0, 5.733, 0.0], [0.0, 0.0, 8.359822]], "positions": [[1.195877, 1.672248, 8.032032], [4.015127, 1.151502, 0.222963], [1.717873, 4.581498, 8.136858], [4.537123, 4.060752, 0.327789], [0.359919, 0.091208, 2.089955], [2.496096, 2.908743, 2.089955], [1.195877, 1.672248, 4.5077], [4.015127, 1.151502, 3.956947], [1.717873, 4.581498, 4.402874], [4.537123, 4.060752, 3.852122], [5.373081, -0.091208, 6.269866], [3.236904, 2.824257, 6.269866], [-0.0, -0.0, -0.0], [2.8665, 2.8665, -0.0], [-0.0, -0.0, 4.179911], [2.8665, 2.8665, 4.179911], [2.894385, -0.150186, 2.089955], [0.000993, 2.762067, 2.089955], [2.838615, 0.150186, 6.269866], [-0.000993, 2.970933, 6.269866]]}}, {"material": "SrHfO₃", "is_an_ordered_model_of_an_alloy": false, "strains_along_the_cell_vectors_in_the_plane_percent": [-0.81, -0.81], "principal_strains_in_the_plane_percent": [-0.81, -0.81], "strain_along_the_growth_percent": 0.47, "mean_bonds_A": {"Hf–O": 2.076}, "mean_B_O_B_angles_degrees": {"in the plane": 156.7, "across the plane": 158.6}, "electronic_permittivity_r2scan": 4.09, "share_of_exact_exchange": 0.245, "orbitals_of_the_edges_r2scan": {"valence": {"O 2p": 0.978, "Hf 5p": 0.009, "Hf 4f": 0.01}, "conduction": {"O 2p": 0.024, "Hf 5d": 0.975}}, "gap_eV": {"r²SCAN": 4.719, "HSE06": 5.802, "dielectric-dependent hybrid": 6.503, "that hybrid with spin–orbit coupling": 6.402}, "structure_before_relaxing_A": {"symbols": ["O", "O", "O", "O", "O", "O", "O", "O", "O", "O", "O", "O", "Hf", "Hf", "Hf", "Hf", "Sr", "Sr", "Sr", "Sr"], "cell": [[5.733, 0.0, 0.0], [0.0, 5.733, 0.0], [0.0, 0.0, 8.214141]], "positions": [[1.289925, 1.576575, -0.205357], [4.156425, 1.289925, 0.205357], [1.576575, 4.443075, -0.205357], [4.443075, 4.156425, 0.205357], [0.286645, 0.0, 2.053535], [2.579855, 2.8665, 2.053535], [1.289925, 1.576575, 4.312428], [4.156425, 1.289925, 3.901713], [1.576575, 4.443075, 4.312428], [4.443075, 4.156425, 3.901713], [-0.286645, 0.0, 6.160606], [3.153145, 2.8665, 6.160606], [0.0, 0.0, 0.0], [2.8665, 2.8665, 0.0], [0.0, 0.0, 4.107071], [2.8665, 2.8665, 4.107071], [2.8665, 0.0, 2.053535], [0.0, 2.8665, 2.053535], [2.8665, 0.0, 6.160606], [0.0, 2.8665, 6.160606]]}, "structure_after_relaxing_A": {"symbols": ["O", "O", "O", "O", "O", "O", "O", "O", "O", "O", "O", "O", "Hf", "Hf", "Hf", "Hf", "Sr", "Sr", "Sr", "Sr"], "cell": [[5.733, 0.0, 0.0], [0.0, 5.733, 0.0], [0.0, 0.0, 8.21245]], "positions": [[1.218641, 1.648322, 7.925944], [4.085141, 1.218178, 0.286506], [1.647859, 4.514822, 7.925944], [4.514359, 4.084678, 0.286506], [0.37911, 0.082643, 2.053112], [2.48739, 2.949143, 2.053112], [1.218641, 1.648322, 4.392731], [4.085141, 1.218178, 3.819719], [1.647859, 4.514822, 4.392731], [4.514359, 4.084678, 3.819719], [5.35389, -0.082643, 6.159337], [3.24561, 2.783857, 6.159337], [0.0, -0.0, 0.0], [2.8665, 2.8665, 0.0], [0.0, -0.0, 4.106225], [2.8665, 2.8665, 4.106225], [2.893472, -0.150246, 2.053112], [-0.026972, 2.716254, 2.053112], [2.839528, 0.150246, 6.159337], [0.026972, 3.016746, 6.159337]]}}], "superlattice": {"thicknesses_A": {"Sr₀.₅Pb₀.₅ZrO₃": 23.0, "SrHfO₃": 26.7}, "atoms_held": [1, 3, 6, 8, 11, 14, 17, 20, 23, 26, 29, 31, 34, 36, 39, 42, 45, 48, 51, 53, 56, 59, 63, 66, 70, 73, 76, 79, 82, 85, 89, 92, 95, 98, 102, 105, 108, 111, 115, 118], "structure_before_relaxing_A": {"symbols": ["O", "O", "O", "O", "O", "O", "O", "O", "O", "O", "O", "O", "O", "O", "O", "O", "O", "O", "O", "O", "O", "O", "O", "O", "O", "O", "O", "O", "O", "O", "O", "O", "O", "Zr", "Zr", "Zr", "Zr", "Zr", "Zr", "Zr", "Zr", "Zr", "Zr", "Zr", "Sr", "Sr", "Sr", "Pb", "Pb", "Pb", "Sr", "Sr", "Pb", "Pb", "Pb", "O", "O", "O", "O", "O", "O", "O", "O", "O", "O", "O", "O", "O", "O", "O", "O", "O", "O", "O", "O", "O", "O", "O", "O", "O", "O", "O", "O", "O", "O", "O", "O", "O", "O", "O", "O", "O", "O", "O", "Hf", "Hf", "Hf", "Hf", "Hf", "Hf", "Hf", "Hf", "Hf", "Hf", "Hf", "Hf", "Hf", "Sr", "Sr", "Sr", "Sr", "Sr", "Sr", "Sr", "Sr", "Sr", "Sr", "Sr", "Sr", "Sr"], "cell": [[5.733, 0.0, 0.0], [0.0, 5.733, 0.0], [0.0, 0.0, 49.679973]], "positions": [[1.195877, 1.672248, 49.352183], [1.195877, 1.672248, 8.032032], [1.195877, 1.672248, 16.391854], [4.015127, 1.151502, 8.582785], [4.015127, 1.151502, 16.942607], [1.717873, 4.581498, 49.457009], [1.717873, 4.581498, 8.136858], [1.717873, 4.581498, 16.49668], [4.537123, 4.060752, 8.687611], [4.537123, 4.060752, 17.047433], [0.359919, 0.091208, 2.089955], [0.359919, 0.091208, 10.449777], [0.359919, 0.091208, 18.809599], [2.496096, 2.908743, 2.089955], [2.496096, 2.908743, 10.449777], [2.496096, 2.908743, 18.809599], [1.195877, 1.672248, 4.5077], [1.195877, 1.672248, 12.867522], [1.195877, 1.672248, 21.227344], [4.015127, 1.151502, 3.956947], [4.015127, 1.151502, 12.316769], [4.015127, 1.151502, 20.676591], [1.717873, 4.581498, 4.402874], [1.717873, 4.581498, 12.762696], [1.717873, 4.581498, 21.122518], [4.537123, 4.060752, 3.852122], [4.537123, 4.060752, 12.211944], [4.537123, 4.060752, 20.571766], [5.373081, 5.641792, 6.269866], [5.373081, 5.641792, 14.629688], [3.236904, 2.824257, 6.269866], [3.236904, 2.824257, 14.629688], [3.236904, 2.824257, 22.98951], [-0.0, -0.0, 0.0], [-0.0, -0.0, 8.359822], [-0.0, -0.0, 16.719644], [2.8665, 2.8665, 8.359822], [2.8665, 2.8665, 16.719644], [-0.0, -0.0, 4.179911], [-0.0, -0.0, 12.539733], [-0.0, -0.0, 20.899555], [2.8665, 2.8665, 4.179911], [2.8665, 2.8665, 12.539733], [2.8665, 2.8665, 20.899555], [2.894385, 5.582814, 2.089955], [2.894385, 5.582814, 10.449777], [2.894385, 5.582814, 18.809599], [0.000993, 2.762067, 2.089955], [0.000993, 2.762067, 10.449777], [0.000993, 2.762067, 18.809599], [2.838615, 0.150186, 6.269866], [2.838615, 0.150186, 14.629688], [5.732007, 2.970933, 6.269866], [5.732007, 2.970933, 14.629688], [5.732007, 2.970933, 22.98951], [1.218641, 1.648322, 24.756117], [1.218641, 1.648322, 32.968567], [1.218641, 1.648322, 41.181017], [4.085141, 1.218178, 25.329129], [4.085141, 1.218178, 33.541579], [4.085141, 1.218178, 41.754029], [4.085141, 1.218178, 0.286506], [1.647859, 4.514822, 24.756117], [1.647859, 4.514822, 32.968567], [1.647859, 4.514822, 41.181017], [4.514359, 4.084678, 25.329129], [4.514359, 4.084678, 33.541579], [4.514359, 4.084678, 41.754029], [4.514359, 4.084678, 0.286506], [0.37911, 0.082643, 27.095735], [0.37911, 0.082643, 35.308185], [0.37911, 0.082643, 43.520635], [2.48739, 2.949143, 27.095735], [2.48739, 2.949143, 35.308185], [2.48739, 2.949143, 43.520635], [1.218641, 1.648322, 29.435354], [1.218641, 1.648322, 37.647804], [1.218641, 1.648322, 45.860254], [4.085141, 1.218178, 28.862342], [4.085141, 1.218178, 37.074792], [4.085141, 1.218178, 45.287242], [1.647859, 4.514822, 29.435354], [1.647859, 4.514822, 37.647804], [1.647859, 4.514822, 45.860254], [4.514359, 4.084678, 28.862342], [4.514359, 4.084678, 37.074792], [4.514359, 4.084678, 45.287242], [5.35389, 5.650357, 22.98951], [5.35389, 5.650357, 31.20196], [5.35389, 5.650357, 39.41441], [5.35389, 5.650357, 47.62686], [3.24561, 2.783857, 31.20196], [3.24561, 2.783857, 39.41441], [3.24561, 2.783857, 47.62686], [-0.0, -0.0, 25.042623], [-0.0, -0.0, 33.255073], [-0.0, -0.0, 41.467523], [2.8665, 2.8665, 25.042623], [2.8665, 2.8665, 33.255073], [2.8665, 2.8665, 41.467523], [2.8665, 2.8665, 0.0], [-0.0, -0.0, 29.148848], [-0.0, -0.0, 37.361298], [-0.0, -0.0, 45.573748], [2.8665, 2.8665, 29.148848], [2.8665, 2.8665, 37.361298], [2.8665, 2.8665, 45.573748], [2.893472, 5.582754, 27.095735], [2.893472, 5.582754, 35.308185], [2.893472, 5.582754, 43.520635], [5.706028, 2.716254, 27.095735], [5.706028, 2.716254, 35.308185], [5.706028, 2.716254, 43.520635], [2.839528, 0.150246, 22.98951], [2.839528, 0.150246, 31.20196], [2.839528, 0.150246, 39.41441], [2.839528, 0.150246, 47.62686], [0.026972, 3.016746, 31.20196], [0.026972, 3.016746, 39.41441], [0.026972, 3.016746, 47.62686]]}, "structure_after_relaxing_A": {"symbols": ["O", "O", "O", "O", "O", "O", "O", "O", "O", "O", "O", "O", "O", "O", "O", "O", "O", "O", "O", "O", "O", "O", "O", "O", "O", "O", "O", "O", "O", "O", "O", "O", "O", "Zr", "Zr", "Zr", "Zr", "Zr", "Zr", "Zr", "Zr", "Zr", "Zr", "Zr", "Sr", "Sr", "Sr", "Pb", "Pb", "Pb", "Sr", "Sr", "Pb", "Pb", "Pb", "O", "O", "O", "O", "O", "O", "O", "O", "O", "O", "O", "O", "O", "O", "O", "O", "O", "O", "O", "O", "O", "O", "O", "O", "O", "O", "O", "O", "O", "O", "O", "O", "O", "O", "O", "O", "O", "O", "O", "Hf", "Hf", "Hf", "Hf", "Hf", "Hf", "Hf", "Hf", "Hf", "Hf", "Hf", "Hf", "Hf", "Sr", "Sr", "Sr", "Sr", "Sr", "Sr", "Sr", "Sr", "Sr", "Sr", "Sr", "Sr", "Sr"], "cell": [[5.733, 0.0, 0.0], [0.0, 5.733, 0.0], [0.0, 0.0, 49.679973]], "positions": [[1.218343, 1.649687, 49.352933], [1.195877, 1.672248, 8.032032], [1.193197, 1.673054, 16.393773], [4.015127, 1.151502, 8.582785], [4.015515, 1.150914, 16.940998], [1.659667, 4.512212, 49.411113], [1.717873, 4.581498, 8.136858], [1.717322, 4.58072, 16.494399], [4.537123, 4.060752, 8.687611], [4.534346, 4.06187, 17.046412], [0.363502, 0.013136, 2.095884], [0.359919, 0.091208, 10.449777], [0.363564, 0.102085, 18.806904], [2.508585, 2.934776, 2.082984], [2.496096, 2.908743, 10.449777], [2.48984, 2.907751, 18.806364], [1.205708, 1.661604, 4.504406], [1.195877, 1.672248, 12.867522], [1.190099, 1.673839, 21.214447], [4.014832, 1.148401, 3.952232], [4.015127, 1.151502, 12.316769], [4.015288, 1.150736, 20.66114], [1.714385, 4.5739, 4.416054], [1.717873, 4.581498, 12.762696], [1.71576, 4.57831, 21.124295], [4.541208, 4.05579, 3.857235], [4.537123, 4.060752, 12.211944], [4.52871, 4.065442, 20.571044], [5.369366, 5.628894, 6.27061], [5.373081, 5.641792, 14.629688], [3.24177, 2.822992, 6.268776], [3.236904, 2.824257, 14.629688], [3.226171, 2.798015, 22.982375], [-5.2e-05, 0.02518, 0.014737], [0.0, 0.0, 8.359822], [-0.000218, -0.004997, 16.71739], [2.8665, 2.8665, 8.359822], [2.867857, 2.864978, 16.718708], [1.5e-05, 0.011498, 4.181798], [0.0, 0.0, 12.539733], [-0.000712, -0.01504, 20.89544], [2.862409, 2.867487, 4.176576], [2.8665, 2.8665, 12.539733], [2.872002, 2.860868, 20.895952], [2.891667, 5.583169, 2.098021], [2.894385, 5.582814, 10.449777], [2.895841, 5.576404, 18.804041], [-0.014654, 2.844085, 2.075657], [0.000993, 2.762067, 10.449777], [0.009628, 2.736851, 18.806847], [2.836596, 0.153748, 6.271912], [2.838615, 0.150186, 14.629688], [5.72721, 2.98836, 6.268329], [5.732007, 2.970933, 14.629688], [5.753716, 2.89659, 22.995673], [1.223885, 1.652651, 24.775036], [1.218641, 1.648322, 32.968567], [1.218675, 1.649208, 41.179775], [4.098037, 1.232152, 25.327217], [4.085141, 1.218178, 33.541579], [4.085237, 1.218846, 41.754176], [4.013622, 1.156587, 0.251227], [1.689064, 4.553682, 24.807691], [1.647859, 4.514822, 32.968567], [1.64788, 4.515276, 41.182298], [4.50191, 4.105306, 25.379162], [4.514359, 4.084678, 33.541579], [4.514096, 4.085805, 41.754618], [4.528227, 4.048742, 0.285484], [0.377873, 0.097107, 27.098925], [0.37911, 0.082643, 35.308185], [0.379701, 0.086865, 43.520194], [2.486006, 2.931443, 27.10048], [2.48739, 2.949143, 35.308185], [2.487779, 2.947626, 43.521662], [1.220439, 1.645641, 29.443681], [1.218641, 1.648322, 37.647804], [1.219951, 1.649363, 45.864879], [4.087273, 1.218479, 28.870153], [4.085141, 1.218178, 37.074792], [4.085923, 1.221061, 45.291692], [1.647942, 4.512968, 29.434146], [1.647859, 4.514822, 37.647804], [1.646393, 4.514882, 45.85644], [4.514091, 4.083685, 28.862601], [4.514359, 4.084678, 37.074792], [4.513216, 4.087363, 45.281145], [5.371542, 5.707716, 22.982048], [5.353389, 5.646916, 31.203415], [5.35389, 5.650357, 39.41441], [5.352489, 5.63156, 47.624195], [3.246648, 2.784538, 31.204032], [3.24561, 2.783857, 39.41441], [3.248005, 2.798275, 47.632058], [-9.1e-05, -0.021586, 25.045576], [0.0, 0.0, 33.255073], [0.000255, 0.001081, 41.467511], [2.872663, 2.874498, 25.056725], [2.8665, 2.8665, 33.255073], [2.866627, 2.866867, 41.467891], [2.862842, 2.857714, 0.001532], [0.000159, -0.001665, 29.150967], [0.0, 0.0, 37.361298], [0.00038, 0.003166, 45.573169], [2.867286, 2.865791, 29.153458], [2.8665, 2.8665, 37.361298], [2.866913, 2.868264, 45.574735], [2.893177, 5.589013, 27.097198], [2.893472, 5.582754, 35.308185], [2.89465, 5.583069, 43.522273], [5.706268, 2.702544, 27.106658], [5.706028, 2.716254, 35.308185], [5.706299, 2.718267, 43.519701], [2.841231, 0.143378, 22.976414], [2.839272, 0.150442, 31.202736], [2.839528, 0.150246, 39.41441], [2.839572, 0.149383, 47.63071], [0.026864, 3.016403, 31.204592], [0.026972, 3.016746, 39.41441], [0.027805, 3.03694, 47.618494]]}}, "run_times": ["r²SCAN relaxation of a strained layer in the DFT code, 4 runs (20 atoms): 38 to 66 s each on 16 vCPUs (AMD EPYC).", "r²SCAN bands and permittivity of a strained layer in the DFT code, 2 runs (20 atoms): 113 to 127 s each on 16 vCPUs (AMD EPYC).", "r²SCAN, HSE06, dielectric-dependent hybrid and spin–orbit levels of a strained layer in the DFT code, 2 runs (20 atoms): 123 to 135 s each on 16 vCPUs (AMD EPYC).", "r²SCAN relaxation of the superlattice (120 atoms): 401 s on 16 vCPUs (Intel Xeon)."]}